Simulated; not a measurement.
{"formula": "ZnIn2Te4", "space_group": "I-4", "property": "quasiparticle band gap", "method": {"name": "G₀W₀ from r²SCAN, without phonons or spin–orbit coupling, but for the values that name the coupling", "program": "dft", "known_error": "In our tests on 16 semiconductors with heavy atoms, none an oxide, G₀W₀ from r²SCAN missed the measured band gap by 0.2 eV on average without spin–orbit coupling, and by 0.13 with it."}, "notes": ["For the gap with spin–orbit coupling, each band edge is moved as the coupling moves it in r²SCAN.", "The DFT code gives the quasiparticle levels, and our own scripts extrapolate them in plane waves and k-points and interpolate them onto a denser mesh of k-points."], "values": {"band_gap_eV": 1.94, "gap_type": "direct", "valence_top_at": "Γ", "conduction_bottom_at": "Γ", "least_direct_gap_eV": 1.94, "numerical_error_eV": 0.05, "quasiparticle_weight_at_valence_top": 0.77, "quasiparticle_weight_at_conduction_bottom": 0.79, "gap_between_the_same_states_in_r²SCAN_eV": 1.4, "gap_between_the_same_states_with_bare_exchange_eV": 6.5, "band_gap_with_spin_orbit_eV": 1.67, "least_direct_gap_with_spin_orbit_eV": 1.67}, "measured": ["The measured band gap is about 1.4 eV, a direct gap, at an unstated temperature, by optical absorption, taken here to be of the form with space group I-4 (Ozaki and Adachi, Physical Review B, 2001).", "A measured gap includes the effects of vibrations and of spin–orbit coupling, which usually narrow it, and an optical one is lower again by the exciton's binding. Where the gap is indirect, a value that isn't said to be direct or indirect may be the lowest direct gap.", "Measured: smallest direct gap 1.87 eV (reflectivity)."], "structure": {"cell": {"a": 6.157, "c": 12.335}, "sites": [["Zn", "2a", 0, 0, 0], ["In", "2b", 0, 0, 0.5], ["In", "2c", 0, 0.5, 0.25], ["Te", "8g", 0.2134, 0.2648, 0.8676]], "relaxed_in": "r²SCAN+rVV10", "starting_structure": "a calculated one from the Materials Project"}, "ground_state": {"method": "r²SCAN+rVV10", "program": "dft", "energy_above_hull_meV_per_atom": 0, "band_gap_eV": 1.37, "band_gap_with_spin_orbit_eV": 1.1, "magnetic_order": "none"}, "notes_on_the_results": {"notes": ["G₀W₀ starts from r²SCAN without rVV10, whose gap on this structure is 1.40 eV.", "On 64 k-points, with the screening and the empty bands cut off at 100 eV, G₀W₀'s gap is an unconverged 1.92 eV. Extrapolating the mesh, from 32 and 64 points, changes that by +0.01 eV. Extrapolating the basis, by runs with harder PAW files and cutoffs of up to 260 eV on a coarser mesh, and by a remainder that is fitted to higher cutoffs in small cells, changes it by +0.01 eV. The numerical error is about ±0.05 eV, mostly from the basis."]}, "run_times": {"this_property": ["G₀W₀@r²SCAN quasiparticle energies with their ground state, 3 runs (7 atoms): from 25 s (32 k-points, 582 bands, 100 eV screening cutoff) to 56 s (4 k-points, 2,289 bands, 260 eV screening cutoff) on 16 vCPUs (AMD EPYC), summing to 1.8 min.", "G₀W₀@r²SCAN quasiparticle energies with their ground state, 3 runs (7 atoms, 4 k-points): from 14 s (582 bands, 100 eV screening cutoff) to 44 s (1,188 bands, 165 eV screening cutoff) on 4 vCPUs, summing to 84 s.", "r²SCAN+rVV10 single point with band energies (7 atoms, 36 k-points, bands at 11 k-points): 5 s on 4 vCPUs (AMD EPYC 9R45).", "r²SCAN single point, 2 runs (7 atoms): 5 s (36 k-points) and 62 s (200 k-points) on 4 vCPUs.", "r²SCAN single point with band energies, 2 runs (7 atoms, 36 k-points): 14 s (bands at 18 k-points) and 30 s (bands at 62 k-points) on 4 vCPUs.", "r²SCAN+SOC single point with band energies (7 atoms, 36 k-points, with a search for the band edges over many further k-points): 6 s on 16 vCPUs (AMD EPYC).", "Together these used 43 vCPU-minutes."]}}